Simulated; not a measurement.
{"formula": "Zn2SnGeN4", "space_group": "I-4", "property": "surface energy and band edges", "of": {"face": "(1 1 2)", "terminations": ["Zn2SnGe, with 3 N at 0.62 Å beneath it as cut", "N, with 3 N at 0.18 Å beneath it as cut"]}, "method": {"name": "r²SCAN on a slab", "program": "dft"}, "notes": ["The cut breaks 5.4 Zn–N (2.03 to 2.06 Å), 2.7 Ge–N (1.87 Å) and 2.7 Sn–N (2.06 Å) bonds per nm², for the two new faces together.", "The slab's two sides differ, so its energy and stress are their means, and any pair of numbers is in the order of the terminations.", "The slab is bare and stoichiometric. A learned potential (PET-OMat) chose its cut.", "The values leave out spin–orbit coupling.", "The remaining notes are on the crystal's structure and ground state.", "The gap in r²SCAN is typically 20 to 30% too narrow, by our tests."], "caution": "Some of these results are doubtful; see the notes after them.", "structure": {"cell": {"a": 4.647, "c": 9.166}, "sites": [["Zn", "2a", 0, 0, 0], ["Zn", "2c", 0, 0.5, 0.25], ["Sn", "2b", 0, 0, 0.5], ["Ge", "2d", 0, 0.5, 0.75], ["N", "8g", 0.2306, 0.2647, 0.8673]], "relaxed_in": "r²SCAN", "starting_structure": "a calculated one from the Open Quantum Materials Database", "slab": {"atoms": 48, "thickness_A": 16.0, "surface_cell": {"a": 5.64, "b": 6.57, "gamma": 90.0}}}, "values": {"mean_surface_energy_J_per_m2": null, "ionisation_energy_eV": null, "electron_affinity_eV": null}, "ground_state": {"method": "r²SCAN", "program": "dft", "energy_above_hull_meV_per_atom": 15, "magnetic_order": "none"}, "notes_on_the_results": {"notes": ["As cut, the slab has an electric field inside, from a polar cut or from charge that passes between its sides, and it wasn't relaxed. Another termination of this face needn't have one. Such a field tilts a slab's levels, and makes its energy depend on its thickness. So its figures are unreliable, and none is given as a value."], "on_the_method": {"known_error": "None applies, since it gives no value."}}, "run_times": {"this_property": ["The learned potential PET-OMat, first guess at the structure, which DFT may not use (8 atoms): 10 s on 4 vCPUs (AMD EPYC).", "The learned potential PET-OMat, screening and relaxations of candidate slabs, 4 runs (at most 128 atoms): from 44 s (1 face) to 6.1 min (14 faces) on 16 vCPUs, summing to 10 min.", "r²SCAN single point, 23 runs: from 16 s (48 atoms, 25 k-points, cell with vacuum) to 6.3 min (96 atoms, 49 k-points, cell with vacuum) on 16 vCPUs, summing to 41 min.", "r²SCAN single point, 9 runs: from 9 s (8 atoms, 128 k-points) to 40 s (24 atoms, 25 k-points, cell with vacuum) on 4 vCPUs (Intel Xeon), summing to 3.4 min.", "r²SCAN relaxation in a fixed cell, 8 runs (cell with vacuum): from 8 s (24 atoms, 16 k-points, 5 steps) to 2.4 min (48 atoms, 32 k-points, 5 steps) on 16 vCPUs, summing to 7.5 min.", "r²SCAN single point with band energies (48 atoms, 25 k-points, bands at 38 k-points, cell with vacuum): 94 s on 16 vCPUs (Intel Xeon).", "r²SCAN single point with band energies, 2 runs (8 atoms, bands at 1 k-point): 3 s (75 k-points) and 12 s (128 k-points) on 4 vCPUs (Intel Xeon).", "HSE06 single point (8 atoms, 128 k-points): 9 s on 16 vCPUs (AMD EPYC).", "HSE06 single point, 3 runs (cell with vacuum): from 75 s (32 atoms, 9 k-points) to 86 s (48 atoms, 10 k-points) on 16 vCPUs, summing to 4.0 min.", "Together these used 18 vCPU-hours.", "These runs were for 6 cuts of its faces together."]}}